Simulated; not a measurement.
{"formula": "NbHSeS", "space_group": "R3m", "property": "orbital make-up of the electronic states", "method": {"name": "r²SCAN+rVV10, with Löwdin's projections of the states", "program": "our DFT code", "known_error": "In our tests on 61 crystals, our DFT code and VASP agreed within 0.05 eV on a centre and 1 point on a share nine times in ten, but another choice of orbitals often changes a share by 10 to 60% of itself, and typically moves a centre by 0.1 eV, or by 0.3 for an early metal's d and 0.7 for a metal's p."}, "notes": ["Our DFT code projects the states on free atoms' orbitals, made orthogonal by Löwdin's method, and our own script averages over energy, so counts and shares are approximate.", "A shell's centre is the mean energy of the middle 80% of its filled states, over all its element's atoms, and its marks are the means around their 10% and 90% points. Its count includes its share of the bonds, so a formally empty shell has one too.", "Energies are from the valence-band top, and states are counted down to −12 eV, or −17 for Nb 4d, Se 4p and S 3p. A shell may have gaps between its marks, so its centre is a mean and needn't be a level. Weight in a distant band can pull a mark far out, and the centre too.", "The shares of the highest filled and the lowest empty state are means over any states that are degenerate with them. Those within 0.3 eV can differ, since a flatter band nearby can outweigh that state.", "The rest of the states lies in shells that aren't named, such as most elements' outer s, or in no orbital, as between the atoms. Most metals' empty p shells aren't projected on, so their neighbours' counts and shares take in part of that weight.", "These states are calculated without spin–orbit coupling, which would split Se 4p.", "The remaining notes are on the crystal's structure and ground state.", "The gap in r²SCAN+rVV10 is typically 20 to 30% too narrow, by our tests."], "structure": {"cell": {"a": 3.377, "c": 19.512}, "sites": [["Nb", "3a", 0, 0, 0], ["H", "3a", 0, 0, 0.3368], ["Se", "3a", 0, 0, 0.7581], ["S", "3a", 0, 0, 0.5846]], "relaxed_in": "r²SCAN+rVV10", "starting_structure": "a calculated one from the Alexandria database"}, "values": {"filled_shells": {"Nb 4d": {"electrons_per_atom": 4.0, "centre_eV": null, "lower_mark_eV": null, "upper_mark_eV": -1.2}, "H 1s": {"electrons_per_atom": 1.0, "centre_eV": -6.04, "lower_mark_eV": -6.9, "upper_mark_eV": -2.5}, "Se 4p": {"electrons_per_atom": 4.2, "centre_eV": -2.49, "lower_mark_eV": -5.0, "upper_mark_eV": -1.0}, "S 3p": {"electrons_per_atom": 4.4, "centre_eV": -2.72, "lower_mark_eV": -4.9, "upper_mark_eV": -1.1}}, "shares_within_0.3_eV_of_the_valence_band_top_percent": {"Se 4p": 37, "S 3p": 33, "Nb 4d": 17, "H 1s": 8, "the rest": 5}, "shares_within_0.3_eV_of_the_conduction_band_bottom_percent": {"Nb 4d": 59, "Se 4p": 20, "S 3p": 13, "H 1s": 1, "the rest": 6}, "shares_of_the_highest_filled_state_percent": {"Se 4p": 36, "S 3p": 32, "Nb 4d": 16, "H 1s": 12, "the rest": 4}, "shares_of_the_lowest_empty_state_percent": {"Nb 4d": 59, "Se 4p": 21, "S 3p": 14, "H 1s": 1, "the rest": 5}}, "ground_state": {"method": "r²SCAN+rVV10", "program": "our DFT code", "energy_above_hull_meV_per_atom": 0, "magnetic_order": "none"}, "notes_on_the_results": {"notes": ["Part of Nb 4d lies far down, among the s bands, which pull its lower mark down to −9.2 eV, and can pull its centre too, which comes out at −3.62 eV, so neither is given as a value."]}, "run_times": {"this_property": ["Our DFT code, r²SCAN+rVV10 single point with density of states (4 atoms, 9×9×9 k-mesh, 19×19×19 k-mesh for the density of states): 18 s on 16 vCPUs (Intel Xeon)."]}}